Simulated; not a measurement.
{"formula": "YAg6Al6", "space_group": "Immm", "property": "plasma frequency and Fermi velocity", "method": {"name": "r²SCAN", "program": "The DFT code and BoltzTraP2 26.3.1", "known_error": "In our tests on 28 metals, its plasma frequencies missed the measured ones by 13% in the median and were mostly too high, most of all in the magnets Fe and FeSn, at 1.7 and 2.6 times the measured."}, "notes": ["BoltzTraP2 interpolated the bands from 1106 irreducible k-points. The sums over the Fermi surface are at 300 K, without spin–orbit coupling. The plasma frequency is Drude's, unscreened. All electrons are taken to have one mean free path λ, which isn't calculated. Correlations that make electrons heavier are left out."], "caution": "The crystal's structure or ground state is in some doubt; see the notes after the results.", "values": {"plasma_frequency_eV": 5.1, "rms_fermi_velocity_1e5_m_per_s": 8.75, "resistivity_times_mean_free_path_1e-16_ohm_m2": 17.0, "lowest_plasma_frequency_eV": 4.62, "highest_plasma_frequency_eV": 5.91, "resistivity_times_mean_free_path_along_best_axis_1e-16_ohm_m2": 13.1, "resistivity_times_mean_free_path_along_worst_axis_1e-16_ohm_m2": 20.5}, "structure": {"cell": {"a": 5.482, "b": 9.012, "c": 9.29}, "sites": [["Y", "2a", 0, 0, 0], ["Ag", "4h", 0, 0.295, 0.5], ["Ag", "8k", 0.25, 0.25, 0.25], ["Al", "4g", 0, 0.3515, 0], ["Al", "4i", 0, 0, 0.3549], ["Al", "4j", 0.5, 0, 0.2205]], "relaxed_in": "r²SCAN", "starting_structure": "a guess, made by putting other elements into another crystal's structure, and relaxing or resizing it with learned potentials"}, "ground_state": {"method": "r²SCAN", "program": "dft", "energy_above_hull_meV_per_atom": 23, "magnetic_order": "none"}, "notes_on_the_results": {"notes": ["The plasma frequency is 5.91 eV along a, 4.68 along b and 4.62 along c, with a root mean square of 5.10. On their own k-mesh, these sums have 0.23 states per eV and atom at the Fermi level.", "The resistivity times λ is 13.1 × 10⁻¹⁶ Ω m² along a, 19.5 along c and 20.5 along b, with a harmonic mean of 17.0.", "The remaining notes are on the crystal's structure and ground state.", "Another structure of this formula, one from Alexandria in space group Immm too but with its atoms arranged differently, lies 14 meV per atom below the crystal."]}, "run_times": {"this_property": ["r²SCAN single point with band energies, 7 runs (13 atoms, 180 k-points): from 11 s (bands at 59 k-points) to 50 s (bands at 1,106 k-points) on 16 vCPUs (Intel Xeon), summing to 3.5 min.", "BoltzTraP2, band interpolation and Boltzmann transport, 4 runs (13 atoms, 6 bands): from 5 s (59 irreducible k-points) to 11 s (1,106 irreducible k-points) on 4 vCPUs (Intel Xeon), summing to 32 s.", "Together these used 57 vCPU-minutes."]}}